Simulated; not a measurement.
{"material": "amorphous Zn₈₀Al₁₁In₉ oxide", "family": "amorphous oxide semiconductors", "design": {"base": "Zn", "second": "In", "second_percent": 9, "third": "Al", "third_percent": 11, "fourth": null, "fourth_percent": 0}, "nominal_atomic_percent": {"Al": 5.24, "In": 4.29, "O": 52.38, "Zn": 38.1}, "method": "One cell of this glass, which learned potentials quenched from the melt and DFT then relaxed. One cell's values scatter about the glass's. Springs kept the hot anions from pairing. So fast a quench leaves more disorder than a real glass has, and the composition may really crystallise or unmix. VASP then calculated the cells in r²SCAN+rVV10 at one k-point, without spin. A cell counts as relaxed if no force is over 0.15 eV/Å. A learned potential proposes how the ions follow a strain or a field, and directions in which it slides are pinned. That can leave one cell's modulus a fifth too high. The moduli are Voigt's averages, an upper bound. Neighbours are counted within 1.32 times the cation's usual distance to its three nearest anions, and their means are over the cations. The mean bond length averages each kind of bond's median. The formation energy is from the elements' crystals and molecules, whose runs had their own cutoff and k-meshes, with no correction. The electrons' responses are plain r²SCAN's. The spectrum is of independent electrons on a finer mesh, with the empty bands raised by HSE06's shift. Tauc's line is fitted where α is 30,000 to 200,000 per cm, and no gap is given where it ends well below the cells' lowest transitions. The index is at 633 nm, from ε∞ in a finite field, with that spectrum's dispersion.", "check_against_measurements": {"summary": "Against measurements on dense films and bulk glasses of oxides and oxynitrides, this method's mean error, and its root-mean-square error in a change, were: density 1% low and 5% (45 cases); Young's modulus 18% low and 21% (29 cases); index 1% high and 3% (34 cases); dielectric constant κ 3% low and 37% (76 cases); Tauc gap 13% low and 23% (31 cases, and 1 with no value). Over amorphous materials of all sorts, they were 1% high and 2% for 50 bond lengths, and 1% high and 13% for 53 coordination numbers. No formation energy or thermal conductivity was compared.", "properties": {"density": {"bar": "met", "least_change_taken_as_resolved": "12%"}, "Young's modulus": {"bar": "missed, with an error in a change of 21% (23% among films), against a bar of 11% and 64% for predicting no change", "least_change_taken_as_resolved": "26%"}, "refractive index": {"bar": "missed, with an error in a change of 4.1% among films, against a bar of 3.5% and 19% for predicting no change", "least_change_taken_as_resolved": "7%"}, "dielectric constant κ": {"bar": "missed, with an error in a change of 37% (45% among films), against a bar of 15% and 90% for predicting no change", "least_change_taken_as_resolved": "57%"}, "mean bond length": {"bar": "missed, with an error in a change of 2.7% among films, against a bar of 2% and 22% for predicting no change", "least_change_taken_as_resolved": "4%"}, "mean coordination number": {"bar": "missed, with an error in a change of 13% (15% among films), against a bar of 10% and 69% for predicting no change", "least_change_taken_as_resolved": "17%"}}}, "atoms_in_the_cell": {"Al": 5, "In": 5, "O": 53, "Zn": 38}, "density_g_per_cm3": 5.617, "youngs_modulus_gpa": 105.816, "mean_coordination": 4.396, "mean_bond_length_angstrom": 1.984, "formation_energy_ev_per_atom": -1.774, "bulk_modulus_gpa": 113.564, "shear_modulus_gpa": 39.346, "failures": [], "structure_from_the_learned_potential": {"cubic_cell_side_angstrom": 10.64, "positions_angstrom": {"Al": [[3.806, 3.984, 0.728], [0.114, 3.202, 5.564], [10.59, 4.947, 8.43], [8.79, 9.769, 8.537], [9.145, 10.275, 0.856]], "In": [[8.298, 2.568, 3.674], [4.999, 4.322, 3.926], [3.549, 8.652, 0.124], [3.161, 5.822, 8.716], [8.668, 2.458, 8.767]], "O": [[7.024, 2.19, 10.055], [3.467, 4.568, 2.407], [5.498, 10.537, 2.37], [1.516, 5.295, 7.597], [4.509, 0.111, 5.067], [2.418, 10.082, 6.46], [3.663, 2.244, 0.41], [8.619, 0.676, 7.695], [5.036, 7.668, 1.206], [5.851, 5.917, 2.951], [2.393, 8.086, 9.128], [0.963, 4.364, 4.443], [7.358, 1.181, 4.995], [5.489, 4.387, 0.291], [6.239, 2.825, 2.94], [10.188, 0.881, 10.58], [9.038, 7.033, 3.643], [9.079, 4.092, 4.981], [4.004, 3.712, 8.345], [2.09, 0.964, 8.991], [6.746, 6.341, 5.768], [10.433, 5.773, 1.862], [10.407, 8.899, 0.869], [3.25, 1.864, 3.482], [9.326, 5.934, 7.532], [5.235, 8.449, 6.901], [9.101, 9.105, 5.921], [10.611, 6.254, 9.757], [8.985, 0.706, 2.445], [10.177, 1.67, 4.847], [1.896, 2.509, 6.095], [0.829, 7.392, 5.533], [0.934, 2.178, 1.972], [5.184, 6.237, 8.819], [5.119, 2.963, 5.481], [8.573, 3.533, 1.779], [5.256, 0.99, 7.946], [2.576, 10.256, 1.088], [9.894, 3.815, 9.768], [5.307, 9.512, 9.922], [10.377, 3.294, 7.36], [6.74, 8.815, 4.347], [7.942, 6.42, 0.284], [0.847, 9.677, 3.767], [3.72, 7.839, 4.272], [7.772, 8.315, 8.189], [8.014, 9.077, 1.771], [8.053, 10.143, 10.079], [2.61, 4.927, 10.499], [10.446, 9.088, 8.391], [7.22, 3.608, 7.629], [2.329, 7.436, 1.508], [3.697, 5.321, 5.524]], "Zn": [[5.833, 4.314, 8.875], [1.356, 9.0, 2.055], [10.165, 7.682, 6.951], [6.272, 9.208, 1.032], [9.149, 7.459, 1.673], [3.867, 6.773, 2.612], [10.082, 8.443, 4.373], [0.259, 0.826, 3.228], [1.211, 2.15, 7.878], [3.562, 3.56, 6.479], [2.038, 3.338, 3.101], [10.025, 5.352, 3.699], [9.929, 2.468, 0.965], [0.543, 8.063, 9.931], [1.688, 9.792, 8.172], [3.91, 1.898, 9.112], [5.821, 8.043, 8.705], [3.867, 0.918, 1.875], [1.513, 1.072, 0.28], [6.73, 3.02, 1.084], [2.738, 0.99, 5.155], [1.332, 5.899, 0.826], [1.798, 5.737, 5.644], [7.536, 10.231, 3.338], [7.953, 4.98, 6.388], [4.456, 10.178, 6.898], [4.924, 9.291, 3.865], [4.795, 6.885, 5.854], [6.355, 0.475, 9.542], [2.199, 8.737, 5.09], [5.392, 1.443, 4.049], [9.003, 0.403, 5.81], [8.538, 6.789, 9.148], [6.143, 6.101, 0.945], [9.237, 4.976, 0.565], [6.362, 2.045, 6.654], [7.21, 8.33, 6.205], [7.134, 6.944, 3.904]]}}, "structure_relaxed_by_dft": {"cubic_cell_side_angstrom": 10.611, "positions_angstrom": {"Al": [[3.808, 3.971, 0.723], [0.112, 3.192, 5.557], [10.554, 4.932, 8.408], [8.757, 9.732, 8.509], [9.119, 10.268, 0.852]], "In": [[8.268, 2.557, 3.67], [5.012, 4.32, 3.934], [3.532, 8.635, 0.126], [3.154, 5.81, 8.679], [8.683, 2.421, 8.784]], "O": [[7.033, 2.157, 10.058], [3.481, 4.568, 2.4], [5.492, 10.511, 2.347], [1.506, 5.279, 7.575], [4.472, 0.079, 5.031], [2.388, 10.066, 6.446], [3.683, 2.235, 0.414], [8.552, 0.668, 7.672], [5.008, 7.66, 1.218], [5.856, 5.886, 2.923], [2.396, 8.055, 9.087], [0.948, 4.348, 4.425], [7.354, 1.142, 4.967], [5.485, 4.368, 0.276], [6.217, 2.81, 2.95], [10.119, 0.922, 10.498], [9.017, 7.017, 3.644], [9.048, 4.061, 4.974], [3.989, 3.708, 8.321], [2.098, 0.962, 8.978], [6.705, 6.302, 5.737], [10.396, 5.77, 1.859], [10.388, 8.915, 0.872], [3.228, 1.869, 3.474], [9.294, 5.908, 7.499], [5.192, 8.416, 6.889], [9.083, 9.072, 5.907], [10.577, 6.254, 9.72], [8.981, 0.734, 2.419], [10.164, 1.662, 4.829], [1.887, 2.513, 6.077], [0.834, 7.366, 5.513], [0.939, 2.189, 1.935], [5.171, 6.222, 8.836], [5.135, 2.951, 5.481], [8.536, 3.555, 1.804], [5.246, 0.985, 7.919], [2.561, 10.235, 1.085], [9.868, 3.825, 9.763], [5.275, 9.495, 9.895], [10.345, 3.276, 7.354], [6.701, 8.786, 4.345], [7.906, 6.442, 0.278], [0.861, 9.667, 3.771], [3.693, 7.797, 4.229], [7.74, 8.287, 8.155], [8.002, 9.072, 1.796], [8.024, 10.08, 10.058], [2.61, 4.899, 10.461], [10.415, 9.07, 8.375], [7.232, 3.578, 7.64], [2.299, 7.407, 1.469], [3.692, 5.295, 5.496]], "Zn": [[5.829, 4.298, 8.838], [1.362, 8.967, 2.073], [10.151, 7.65, 6.938], [6.276, 9.171, 1.016], [9.137, 7.459, 1.675], [3.825, 6.711, 2.586], [10.071, 8.422, 4.361], [0.286, 0.836, 3.207], [1.232, 2.151, 7.859], [3.562, 3.536, 6.457], [2.032, 3.354, 3.084], [9.981, 5.331, 3.691], [9.884, 2.485, 0.979], [0.548, 8.057, 9.92], [1.678, 9.769, 8.163], [3.918, 1.893, 9.092], [5.802, 8.024, 8.688], [3.859, 0.917, 1.874], [1.489, 1.071, 0.271], [6.699, 3.005, 1.095], [2.712, 0.983, 5.138], [1.303, 5.852, 0.794], [1.796, 5.708, 5.614], [7.513, 10.216, 3.356], [7.912, 4.953, 6.37], [4.432, 10.154, 6.872], [4.894, 9.247, 3.804], [4.772, 6.877, 5.813], [6.34, 0.467, 9.518], [2.207, 8.712, 5.087], [5.358, 1.44, 4.06], [9.018, 0.394, 5.8], [8.514, 6.763, 9.112], [6.103, 6.095, 0.914], [9.172, 4.982, 0.577], [6.387, 2.02, 6.647], [7.182, 8.303, 6.188], [7.118, 6.93, 3.875]]}}, "run_times": ["melt and quench on the learned potential PET-MAD-S 1.6 (with VASP's single points, to correct its pressure), 6 runs (96 to 103 atoms): 3,308 to 4,840 s each on 16 vCPUs (AMD EPYC).", "r²SCAN+rVV10 relaxation in VASP, 6 runs (96 to 103 atoms): 673 to 4,550 s each on 16 vCPUs (AMD EPYC, Intel Xeon).", "r²SCAN response to a field in VASP, 4 runs (96 to 103 atoms): 2,906 to 3,533 s each on 16 vCPUs (AMD EPYC).", "r²SCAN+rVV10 force constants in VASP, 4 runs (96 to 103 atoms): 1,692 to 2,531 s each on 16 vCPUs (AMD EPYC, Intel Xeon).", "r²SCAN+rVV10 elastic constants in VASP, 6 runs (96 to 103 atoms): 1,831 to 3,534 s each on 16 vCPUs (AMD EPYC, Intel Xeon).", "HSE06 levels in VASP, 4 runs (96 to 103 atoms): 327 to 398 s each on 16 vCPUs (AMD EPYC, Intel Xeon).", "r²SCAN optical spectrum in VASP, 4 runs (96 to 103 atoms): 1,235 to 3,148 s each on 16 vCPUs (AMD EPYC, Intel Xeon).", "r²SCAN response to a field in VASP (again, by damped steps, as the Born charges had missed their sum rule) (103 atoms): 7,343 s on 16 vCPUs (AMD EPYC)."]}